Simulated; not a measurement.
{"formula": "YBe3As3", "space_group": "R-3", "property": "electric field gradients and quadrupole couplings", "method": {"name": "r²SCAN", "program": "dft", "known_error": "In our tests on 74 crystals, 83 quadrupole couplings of various elements lay typically 10% from the measured ones, and within 25% four times in five, though small ones can be far off."}, "notes": ["The gradients are for atoms at rest. Vzz is the tensor's principal value of largest size. A coupling is the size of eQVzz/h, for the isotope's tabulated quadrupole moment Q (Stone, IAEA, INDC(NDS)-0833, 2021)."], "caution": "Some of these results are doubtful; see the notes after them.", "values": {"sites": {"Y": {"Vzz_1e21_V_per_m2": -1.21, "asymmetry": 0.0}, "Be": {"Vzz_1e21_V_per_m2": -0.102, "asymmetry": 0.29, "isotope": "9Be", "quadrupole_coupling_size_MHz": 0.13, "highest_NQR_line_MHz": 0.066}, "As": {"Vzz_1e21_V_per_m2": 2.94, "asymmetry": 0.94, "Vzz_axis": "towards a neighbouring Be", "isotope": "75As", "quadrupole_coupling_size_MHz": 22.1, "highest_NQR_line_MHz": 12.6}}}, "structure": {"cell": {"a": 6.623, "c": 19.808}, "sites": [["Y", "6c", 0, 0, 0.1663], ["Be", "18f", 0.0007, 0.3302, 0.9581], ["As", "18f", 0.0009, 0.3292, 0.409]], "relaxed_in": "r²SCAN", "starting_structure": "a calculated one from the Alexandria database"}, "ground_state": {"method": "r²SCAN", "program": "dft", "energy_above_hull_meV_per_atom": 0, "magnetic_order": "none"}, "notes_on_the_results": {"notes": ["By Löwdin's projections, As's p orbital along the axis of Vzz holds 1.20 electrons, and the two across it 1.27 each on average. These counts move charge from anions to cations, so they compare only between sites with like neighbours, and to about 0.03 electron. In our tests an imbalance of under 0.2 electron followed the gradient poorly.", "Where the asymmetry is near 1, Vzz's sign and axis say little.", "The remaining notes are on the crystal's structure and ground state.", "In r²SCAN, a gap as narrow as this crystal's is often half the real one, or less."]}, "run_times": {"this_property": ["r²SCAN single point with electric field gradients (14 atoms, 196 k-points): 13 s on 4 vCPUs (Intel Xeon).", "r²SCAN single point (14 atoms, 196 k-points): 13 s on 4 vCPUs (AMD EPYC).", "Together these used 1.7 vCPU-minutes."]}}